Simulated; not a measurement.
{"material": "Mg₀.₁₈₇₅Zn₀.₈₁₂₅O/Mg₀.₃₇₅Zn₀.₆₂₅O on ZnO(10−10)", "family": "junctions of wurtzite nitrides and oxides", "design": {"substrate": "ZnO", "face": "10-10", "first": "Mg0.1875Zn0.8125O", "second": "Mg0.375Zn0.625O"}, "junction": "Mg₀.₁₈₇₅Zn₀.₈₁₂₅O/Mg₀.₃₇₅Zn₀.₆₂₅O on ZnO(10−10)", "substrate": "ZnO", "face": "10-10", "method": "VASP. Each layer is strained to the substrate's lattice and relaxed in r²SCAN+rVV10. Its band edges are HSE06's, plus the shift that spin–orbit coupling gives the valence edge in r²SCAN. A superlattice of the two, relaxed in r²SCAN, lines them up. An alloy's conduction edge is the centre of its lowest unfolded valley.", "check_against_measurements": {"summary": "Against ten measured wurtzite junctions, all with GaN or ZnO as one side, changes in the barrier for holes were worse than predicting none. That comes from ScAlN on GaN, which missed a second-hand value (Jin et al., 2020, as quoted by Lonergan et al., 2026) by 0.79 eV. Our DFT code gives the same barrier within 0.01, and the cause is unchecked. Scandium was left out of these rules after that was seen. The other nine missed by 0.07 on average, where their measured barriers average only 0.11 and none is over 0.25, so they miss the bar too. Of four barriers for electrons, two came out at about half the measured value, and one at over twice it. Larger barriers are unchecked, and the gaps weren't scored.", "properties": {"barrier for electrons": {"bar": "missed, with only four measured junctions against the six needed, which were 0.18 eV off on barriers that average 0.33", "least_change_taken_as_resolved": "0.35 eV"}, "barrier for holes": {"bar": "missed, with an error in a change of 0.25 eV, or 0.09 without one junction with scandium, where predicting no change has 0.17 and the bar is half of that", "least_change_taken_as_resolved": "0.35 eV"}}, "failed": {"barrier for holes, counting one junction with scandium, which was then left out of the family": "an error in a change of 0.25 eV, against a bar of 0.09 and 0.17 for predicting no change"}}, "limits": "The atoms are at rest and the interfaces abrupt. Each layer is taken as coherent and uniform, whether or not it could be grown so. This method's gaps are mostly too small, by up to about 0.3 eV in cubic III–V compounds, 0.5 in cubic II–VI ones and 0.9 in ZnO, so it can close a narrow gap that is really open. An alloy's small cell can split its top valence bands without any strain, which lifts its valence edge. The small cell also mixes the valleys, so the conduction edge can lie 0.3 eV above the cell's lowest level, and is then uncertain by about 0.1.", "definition": "A barrier is the step in energy that a carrier meets in passing from the first layer into the second, as the mean of the superlattice's two interfaces. For electrons it is the second layer's conduction edge less the first's, and for holes the first layer's valence edge less the second's.", "barriers_eV": {"HSE06": {"electrons": 0.25, "holes": 0.207}, "HSE06 with spin–orbit coupling": {"electrons": 0.25, "holes": 0.218}}, "alignment_as_calculated": "of type I, with both carriers in the first layer, though its smaller barrier is near enough to zero for the method's error to change the type", "first_layer": {"material": "Mg0.1875Zn0.8125O", "cell": "one special quasirandom structure of 32 atoms", "unstrained_a_by_Vegards_law_A": 3.229, "mean_strain_in_plane_percent": 0.01, "strain_along_growth_axis_percent": 0.04, "mean_tensile_stress_in_plane_GPa": 0.3, "mean_bond_lengths_A": {"Mg–O": 1.96, "Zn–O": 1.973}, "band_gap_eV": {"HSE06": 2.864, "HSE06 with spin–orbit coupling": 2.844}, "HSE06_valleys_above_conduction_edge_eV": {"Γ": [0.0], "U": [4.61, 4.59, 4.61], "M": [5.2, 5.17, 5.2], "K": [6.38]}, "r2SCAN_splitting_of_top_two_valence_bands_by_strain_and_the_cells_low_symmetry_eV": 0.035, "structure_before_relaxing": {"cell_A": [[10.428, 0.0, 0.0], [0.0, 6.456, 0.0], [0.0, -3.228, 5.592]], "symbols": ["Mg", "O", "Zn", "O", "Zn", "O", "Zn", "O", "Mg", "O", "Zn", "O", "Zn", "O", "Mg", "O", "Zn", "O", "Zn", "O", "Zn", "O", "Zn", "O", "Zn", "O", "Zn", "O", "Zn", "O", "Zn", "O"], "positions_A": [[1.304, 0.0, 1.864], [3.259, 0.0, 1.864], [3.91, 1.614, 0.932], [0.652, 1.614, 0.932], [1.304, -1.614, 4.66], [3.259, -1.614, 4.66], [3.91, 0.0, 3.728], [0.652, 0.0, 3.728], [1.304, 3.228, 1.864], [3.259, 3.228, 1.864], [3.91, 4.842, 0.932], [0.652, 4.842, 0.932], [1.304, 1.614, 4.66], [3.259, 1.614, 4.66], [3.91, 3.228, 3.728], [0.652, 3.228, 3.728], [6.518, 0.0, 1.864], [8.473, 0.0, 1.864], [9.124, 1.614, 0.932], [5.866, 1.614, 0.932], [6.518, -1.614, 4.66], [8.473, -1.614, 4.66], [9.124, 0.0, 3.728], [5.866, 0.0, 3.728], [6.518, 3.228, 1.864], [8.473, 3.228, 1.864], [9.124, 4.842, 0.932], [5.866, 4.842, 0.932], [6.518, 1.614, 4.66], [8.473, 1.614, 4.66], [9.124, 3.228, 3.728], [5.866, 3.228, 3.728]]}, "structure_after_relaxing": {"cell_A": [[10.428, 0.0, 0.0], [0.0, 6.456, 0.0], [0.0, -3.228, 5.595]], "symbols": ["Mg", "O", "Zn", "O", "Zn", "O", "Zn", "O", "Mg", "O", "Zn", "O", "Zn", "O", "Mg", "O", "Zn", "O", "Zn", "O", "Zn", "O", "Zn", "O", "Zn", "O", "Zn", "O", "Zn", "O", "Zn", "O"], "positions_A": [[1.278, 0.0, 1.862], [3.251, -0.0, 1.867], [3.898, 1.625, 0.942], [0.667, 1.613, 0.946], [1.291, -1.607, 4.681], [3.275, -1.62, 4.666], [3.895, -0.0, 3.735], [0.668, 0.0, 3.725], [1.274, 3.228, 1.859], [3.245, 3.228, 1.883], [3.898, 4.831, 0.942], [0.667, 4.843, 0.946], [1.291, 1.608, 4.681], [3.275, 1.62, 4.666], [3.889, 3.228, 3.732], [0.682, 3.228, 3.728], [6.509, 0.0, 1.858], [8.491, 0.0, 1.859], [9.119, 1.613, 0.917], [5.88, 1.617, 0.929], [6.505, -1.619, 4.654], [8.482, -1.616, 4.653], [9.117, -0.0, 3.729], [5.877, -0.0, 3.723], [6.519, 3.228, 1.869], [8.499, 3.228, 1.862], [9.119, 4.843, 0.917], [5.88, 4.839, 0.929], [6.505, 1.619, 4.654], [8.482, 1.616, 4.653], [9.131, 3.228, 3.732], [5.857, 3.228, 3.723]]}}, "second_layer": {"material": "Mg0.375Zn0.625O", "cell": "one special quasirandom structure of 32 atoms", "unstrained_a_by_Vegards_law_A": 3.231, "mean_strain_in_plane_percent": 0.01, "strain_along_growth_axis_percent": 0.08, "mean_tensile_stress_in_plane_GPa": 0.6, "mean_bond_lengths_A": {"Mg–O": 1.962, "Zn–O": 1.977}, "band_gap_eV": {"HSE06": 3.321, "HSE06 with spin–orbit coupling": 3.312}, "HSE06_valleys_above_conduction_edge_eV": {"Γ": [0.0], "U": [4.43, 4.42, 4.43], "M": [5.11, 5.11, 5.1], "K": [5.92]}, "r2SCAN_splitting_of_top_two_valence_bands_by_strain_and_the_cells_low_symmetry_eV": 0.034, "structure_before_relaxing": {"cell_A": [[10.428, 0.0, 0.0], [0.0, 6.456, 0.0], [0.0, -3.228, 5.596]], "symbols": ["Mg", "O", "Zn", "O", "Zn", "O", "Mg", "O", "Zn", "O", "Zn", "O", "Zn", "O", "Zn", "O", "Zn", "O", "Mg", "O", "Zn", "O", "Zn", "O", "Zn", "O", "Mg", "O", "Mg", "O", "Mg", "O"], "positions_A": [[1.304, 0.0, 1.865], [3.259, 0.0, 1.865], [3.91, 1.614, 0.933], [0.652, 1.614, 0.933], [1.304, -1.614, 4.663], [3.259, -1.614, 4.663], [3.91, 0.0, 3.731], [0.652, 0.0, 3.731], [1.304, 3.228, 1.865], [3.259, 3.228, 1.865], [3.91, 4.842, 0.933], [0.652, 4.842, 0.933], [1.304, 1.614, 4.663], [3.259, 1.614, 4.663], [3.91, 3.228, 3.731], [0.652, 3.228, 3.731], [6.518, 0.0, 1.865], [8.473, 0.0, 1.865], [9.124, 1.614, 0.933], [5.866, 1.614, 0.933], [6.518, -1.614, 4.663], [8.473, -1.614, 4.663], [9.124, 0.0, 3.731], [5.866, 0.0, 3.731], [6.518, 3.228, 1.865], [8.473, 3.228, 1.865], [9.124, 4.842, 0.933], [5.866, 4.842, 0.933], [6.518, 1.614, 4.663], [8.473, 1.614, 4.663], [9.124, 3.228, 3.731], [5.866, 3.228, 3.731]]}, "structure_after_relaxing": {"cell_A": [[10.428, 0.0, 0.0], [0.0, 6.456, 0.0], [0.0, -3.228, 5.601]], "symbols": ["Mg", "O", "Zn", "O", "Zn", "O", "Mg", "O", "Zn", "O", "Zn", "O", "Zn", "O", "Zn", "O", "Zn", "O", "Mg", "O", "Zn", "O", "Zn", "O", "Zn", "O", "Mg", "O", "Mg", "O", "Mg", "O"], "positions_A": [[1.283, -0.001, 1.862], [3.252, -0.001, 1.879], [3.91, 1.592, 0.927], [0.636, 1.6, 0.936], [1.289, -1.626, 4.679], [3.273, -1.613, 4.664], [3.885, -0.004, 3.731], [0.682, 0.0, 3.731], [1.293, 3.222, 1.849], [3.278, 3.222, 1.856], [3.907, 4.857, 0.941], [0.643, 4.849, 0.939], [1.3, 1.619, 4.683], [3.288, 1.61, 4.668], [3.899, 3.232, 3.729], [0.649, 3.221, 3.725], [6.524, -0.006, 1.89], [8.51, -0.001, 1.865], [9.088, 1.623, 0.933], [5.897, 1.607, 0.928], [6.513, -1.601, 4.646], [8.496, -1.619, 4.667], [9.117, 0.014, 3.749], [5.854, 0.014, 3.738], [6.512, 3.235, 1.867], [8.495, 3.228, 1.868], [9.096, 4.833, 0.933], [5.893, 4.849, 0.926], [6.5, 1.612, 4.664], [8.469, 1.63, 4.676], [9.099, 3.227, 3.727], [5.888, 3.223, 3.733]]}}, "superlattice_before_relaxing": {"cell_A": [[10.428, 0.0, 0.0], [0.0, 6.456, 0.0], [0.0, 0.0, 22.392]], "symbols": ["Mg", "O", "Zn", "O", "Zn", "O", "Zn", "O", "Mg", "O", "Zn", "O", "Zn", "O", "Mg", "O", "Zn", "O", "Zn", "O", "Zn", "O", "Zn", "O", "Zn", "O", "Zn", "O", "Zn", "O", "Zn", "O", "Mg", "O", "Zn", "O", "Zn", "O", "Zn", "O", "Mg", "O", "Zn", "O", "Zn", "O", "Mg", "O", "Zn", "O", "Zn", "O", "Zn", "O", "Zn", "O", "Zn", "O", "Zn", "O", "Zn", "O", "Zn", "O", "Mg", "O", "Zn", "O", "Zn", "O", "Mg", "O", "Zn", "O", "Zn", "O", "Zn", "O", "Zn", "O", "Zn", "O", "Mg", "O", "Zn", "O", "Zn", "O", "Zn", "O", "Mg", "O", "Mg", "O", "Mg", "O", "Mg", "O", "Zn", "O", "Zn", "O", "Mg", "O", "Zn", "O", "Zn", "O", "Zn", "O", "Zn", "O", "Zn", "O", "Mg", "O", "Zn", "O", "Zn", "O", "Zn", "O", "Mg", "O", "Mg", "O", "Mg", "O"], "positions_A": [[1.278, 0.0, 1.862], [3.251, 6.456, 1.867], [3.898, 1.625, 0.942], [0.667, 1.613, 0.946], [1.291, 4.849, 4.681], [3.275, 4.836, 4.666], [3.895, 6.456, 3.735], [0.668, 0.0, 3.725], [1.274, 3.228, 1.859], [3.245, 3.228, 1.883], [3.898, 4.831, 0.942], [0.667, 4.843, 0.946], [1.291, 1.608, 4.681], [3.275, 1.62, 4.666], [3.889, 3.228, 3.732], [0.682, 3.228, 3.728], [6.509, 0.0, 1.858], [8.491, 0.0, 1.859], [9.119, 1.613, 0.917], [5.88, 1.617, 0.929], [6.505, 4.837, 4.654], [8.482, 4.84, 4.653], [9.117, 6.456, 3.729], [5.877, 6.456, 3.723], [6.519, 3.228, 1.869], [8.499, 3.228, 1.862], [9.119, 4.843, 0.917], [5.88, 4.839, 0.929], [6.505, 1.619, 4.654], [8.482, 1.616, 4.653], [9.131, 3.228, 3.732], [5.857, 3.228, 3.723], [1.278, 3.228, 7.457], [3.251, 3.228, 7.462], [3.898, 4.853, 6.537], [0.667, 4.841, 6.541], [1.291, 1.621, 10.276], [3.275, 1.608, 10.261], [3.895, 3.228, 9.33], [0.668, 3.228, 9.32], [1.274, 0.0, 7.454], [3.245, 6.456, 7.478], [3.898, 1.603, 6.537], [0.667, 1.615, 6.541], [1.291, 4.836, 10.276], [3.275, 4.848, 10.261], [3.889, 6.456, 9.327], [0.682, 0.0, 9.323], [6.509, 3.228, 7.453], [8.491, 3.228, 7.454], [9.119, 4.841, 6.512], [5.88, 4.845, 6.524], [6.505, 1.609, 10.249], [8.482, 1.612, 10.249], [9.117, 3.228, 9.324], [5.877, 3.228, 9.318], [6.519, 0.0, 7.464], [8.499, 0.0, 7.457], [9.119, 1.615, 6.512], [5.88, 1.611, 6.524], [6.505, 4.847, 10.249], [8.482, 4.844, 10.249], [9.131, 6.456, 9.327], [5.857, 0.0, 9.318], [1.283, 6.455, 13.053], [3.252, 6.455, 13.07], [3.91, 1.592, 12.118], [0.636, 1.6, 12.126], [1.289, 4.83, 15.869], [3.273, 4.843, 15.855], [3.885, 6.452, 14.922], [0.682, 0.0, 14.921], [1.293, 3.222, 13.039], [3.278, 3.222, 13.047], [3.907, 4.857, 12.131], [0.643, 4.849, 12.129], [1.3, 1.619, 15.874], [3.288, 1.61, 15.858], [3.899, 3.232, 14.92], [0.649, 3.221, 14.916], [6.524, 6.45, 13.081], [8.51, 6.455, 13.056], [9.088, 1.623, 12.123], [5.897, 1.607, 12.118], [6.513, 4.855, 15.836], [8.496, 4.837, 15.858], [9.117, 0.014, 14.939], [5.854, 0.014, 14.928], [6.512, 3.235, 13.057], [8.495, 3.228, 13.058], [9.096, 4.833, 12.123], [5.893, 4.849, 12.116], [6.5, 1.612, 15.854], [8.469, 1.63, 15.866], [9.099, 3.227, 14.918], [5.888, 3.223, 14.923], [1.283, 3.227, 18.653], [3.252, 3.227, 18.67], [3.91, 4.82, 17.718], [0.636, 4.828, 17.727], [1.289, 1.602, 21.47], [3.273, 1.615, 21.455], [3.885, 3.224, 20.522], [0.682, 3.228, 20.522], [1.293, 6.45, 18.64], [3.278, 6.45, 18.647], [3.907, 1.629, 17.732], [0.643, 1.621, 17.73], [1.3, 4.847, 21.474], [3.288, 4.838, 21.459], [3.899, 0.004, 20.52], [0.649, 6.449, 20.516], [6.524, 3.222, 18.681], [8.51, 3.227, 18.656], [9.088, 4.851, 17.724], [5.897, 4.835, 17.719], [6.513, 1.627, 21.437], [8.496, 1.609, 21.458], [9.117, 3.242, 20.54], [5.854, 3.242, 20.529], [6.512, 0.007, 18.658], [8.495, 0.0, 18.659], [9.096, 1.605, 17.724], [5.893, 1.621, 17.717], [6.5, 4.84, 21.455], [8.469, 4.858, 21.467], [9.099, 6.455, 20.518], [5.888, 6.451, 20.524]]}, "superlattice_after_relaxing": {"cell_A": [[10.428, 0.0, 0.0], [0.0, 6.456, 0.0], [0.0, 0.0, 22.392]], "symbols": ["Mg", "O", "Zn", "O", "Zn", "O", "Zn", "O", "Mg", "O", "Zn", "O", "Zn", "O", "Mg", "O", "Zn", "O", "Zn", "O", "Zn", "O", "Zn", "O", "Zn", "O", "Zn", "O", "Zn", "O", "Zn", "O", "Mg", "O", "Zn", "O", "Zn", "O", "Zn", "O", "Mg", "O", "Zn", "O", "Zn", "O", "Mg", "O", "Zn", "O", "Zn", "O", "Zn", "O", "Zn", "O", "Zn", "O", "Zn", "O", "Zn", "O", "Zn", "O", "Mg", "O", "Zn", "O", "Zn", "O", "Mg", "O", "Zn", "O", "Zn", "O", "Zn", "O", "Zn", "O", "Zn", "O", "Mg", "O", "Zn", "O", "Zn", "O", "Zn", "O", "Mg", "O", "Mg", "O", "Mg", "O", "Mg", "O", "Zn", "O", "Zn", "O", "Mg", "O", "Zn", "O", "Zn", "O", "Zn", "O", "Zn", "O", "Zn", "O", "Mg", "O", "Zn", "O", "Zn", "O", "Zn", "O", "Mg", "O", "Mg", "O", "Mg", "O"], "positions_A": [[1.281, -0.001, 1.854], [3.247, 6.456, 1.867], [3.898, 1.616, 0.938], [0.671, 1.61, 0.937], [1.29, 4.845, 4.673], [3.275, 4.83, 4.66], [3.895, 6.454, 3.734], [0.671, -0.002, 3.714], [1.28, 3.227, 1.841], [3.247, 3.225, 1.879], [3.9, 4.836, 0.945], [0.674, 4.844, 0.934], [1.29, 1.606, 4.673], [3.274, 1.621, 4.66], [3.892, 3.225, 3.728], [0.686, 3.226, 3.709], [6.508, -0.004, 1.867], [8.492, 0.0, 1.858], [9.117, 1.619, 0.917], [5.88, 1.617, 0.934], [6.507, 4.834, 4.661], [8.486, 4.839, 4.657], [9.12, 6.454, 3.728], [5.878, 6.454, 3.731], [6.513, 3.231, 1.88], [8.495, 3.231, 1.864], [9.12, 4.841, 0.909], [5.882, 4.838, 0.928], [6.508, 1.617, 4.662], [8.487, 1.614, 4.657], [9.133, 3.227, 3.731], [5.855, 3.225, 3.733], [1.284, 3.226, 7.453], [3.251, 3.225, 7.461], [3.895, 4.851, 6.533], [0.673, 4.838, 6.54], [1.289, 1.622, 10.279], [3.274, 1.601, 10.259], [3.892, 3.226, 9.33], [0.669, 3.226, 9.313], [1.278, -0.002, 7.448], [3.244, 6.454, 7.477], [3.895, 1.6, 6.533], [0.673, 1.613, 6.54], [1.288, 4.83, 10.28], [3.273, 4.851, 10.257], [3.889, 6.454, 9.321], [0.684, -0.002, 9.317], [6.508, 3.225, 7.46], [8.489, 3.226, 7.456], [9.122, 4.839, 6.518], [5.877, 4.841, 6.529], [6.511, 1.605, 10.247], [8.491, 1.611, 10.265], [9.114, 3.227, 9.325], [5.875, 3.226, 9.325], [6.517, -0.003, 7.466], [8.496, -0.002, 7.46], [9.122, 1.613, 6.518], [5.877, 1.609, 6.529], [6.512, 4.848, 10.244], [8.491, 4.843, 10.268], [9.127, 6.454, 9.328], [5.852, -0.001, 9.318], [1.288, 6.455, 13.05], [3.253, 6.454, 13.071], [3.904, 1.603, 12.124], [0.635, 1.601, 12.135], [1.287, 4.836, 15.87], [3.273, 4.849, 15.857], [3.892, 6.448, 14.919], [0.678, 0.002, 14.914], [1.287, 3.225, 13.049], [3.271, 3.227, 13.058], [3.9, 4.85, 12.123], [0.636, 4.851, 12.137], [1.298, 1.618, 15.87], [3.287, 1.602, 15.854], [3.9, 3.232, 14.927], [0.642, 3.225, 14.923], [6.522, 6.452, 13.078], [8.507, 6.458, 13.05], [9.094, 1.622, 12.124], [5.891, 1.609, 12.123], [6.512, 4.856, 15.841], [8.497, 4.838, 15.859], [9.112, 0.018, 14.935], [5.857, 0.015, 14.93], [6.515, 3.234, 13.058], [8.499, 3.228, 13.057], [9.096, 4.835, 12.128], [5.887, 4.848, 12.119], [6.503, 1.61, 15.855], [8.469, 1.635, 15.867], [9.099, 3.229, 14.916], [5.889, 3.221, 14.928], [1.288, 3.229, 18.646], [3.252, 3.228, 18.672], [3.907, 4.825, 17.724], [0.634, 4.83, 17.729], [1.291, 1.604, 21.46], [3.275, 1.622, 21.454], [3.894, 3.221, 20.518], [0.683, 3.231, 20.511], [1.29, 6.454, 18.639], [3.275, 6.455, 18.656], [3.906, 1.629, 17.729], [0.641, 1.626, 17.728], [1.3, 4.852, 21.46], [3.289, 4.83, 21.455], [3.901, 0.004, 20.531], [0.645, 6.455, 20.513], [6.522, 3.222, 18.68], [8.51, 3.231, 18.645], [9.089, 4.86, 17.724], [5.894, 4.841, 17.725], [6.504, 1.631, 21.45], [8.488, 1.615, 21.446], [9.12, 3.244, 20.53], [5.858, 3.245, 20.531], [6.512, 0.01, 18.67], [8.499, 0.006, 18.665], [9.098, 1.605, 17.722], [5.893, 1.619, 17.715], [6.501, 4.835, 21.467], [8.465, 4.859, 21.446], [9.106, 6.46, 20.523], [5.89, 6.448, 20.538]]}, "run_times": ["r²SCAN+rVV10 relaxation of a strained layer in VASP, 2 runs (32 atoms): 1,807 to 2,728 s each on 16 vCPUs (AMD EPYC, Intel Xeon).", "r²SCAN and HSE06 levels of a strained layer in VASP, 2 runs (32 atoms): 2,930 to 2,990 s each on 16 vCPUs (AMD EPYC, Intel Xeon).", "r²SCAN levels of a strained layer, without and with spin–orbit coupling, in VASP, 2 runs (32 atoms): 489 to 698 s each on 16 vCPUs (AMD EPYC).", "r²SCAN relaxation of the superlattice in VASP (128 atoms): 873 s on 60 vCPUs (Intel Xeon)."]}